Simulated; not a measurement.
{"series": "desorption of a group V dimer, as the reaction changes (crystal: GaAs; face: (001)-β2(2×4); cover of the other sites: none; site: the two atoms of one dimer)", "what_changes": "the reaction", "about": "These values are gathered from the members' own records, and the series may have further members that aren't given here. A pair of members is compared in the methods that have both. The methods disagree on it if two put it in opposite orders, each by more than any stated margin, and it's otherwise too close to tell if one is within that margin. Signs are counted likewise. A percentage is null where the mean size is within the margin. Agreement between methods doesn't show that they're right.", "quantities": [{"quantity": "the largest rise on the whole way from the reactants to the products, any desorption included, in eV", "methods_and_checks": ["Plane-wave PAW DFT on slabs in the DFT code, with no zero-point terms. A learned potential proposed the structures, r²SCAN+rVV10 converged them, and any other method is a single point on those. This sort of step hasn't been checked against measurements. Where 17 of our saddles' energies from the gas were set against experiments, mostly for small molecules on silicon and metals, r²SCAN+rVV10 was off by 0.38 eV on average (70% of their mean size), and too low in 16. On the same structures the error was 0.30 eV (55%) in rev-vdW-DF2, 0.28 eV (51%) in RPBE. RPBE has no dispersion term, so can put a state that dispersion binds, as it does a large adsorbed molecule, far too high. The methods' agreement is therefore also counted without it."], "members": [{"member": "2 As (top layer) → As₂(g) + a dimer vacancy, at the two atoms of one dimer (bare As and bare As)", "note": "No saddle was found. Its own record lists a doubt.", "r²SCAN+rVV10": 3.56, "HSE06-D3(BJ)": 3.94, "rev-vdW-DF2": 3.03, "RPBE": 2.42, "ωB97M-V": 3.5}, {"member": "2 P (top layer) → P₂(g) + a dimer vacancy, at the two atoms of one dimer (bare P and bare P)", "note": "No saddle was found. Its own record lists a doubt.", "r²SCAN+rVV10": 3.21, "HSE06-D3(BJ)": 3.52, "rev-vdW-DF2": 2.72, "RPBE": 2.18, "ωB97M-V": 3.0}, {"member": "2 Sb (top layer) → Sb₂(g) + a dimer vacancy, at the two atoms of one dimer (bare Sb and bare Sb)", "note": "No path was found."}], "agreement": {"margin": 0.03, "all methods but RPBE": {"on_each_member's_sign": {"agree": 2, "disagree": 0}, "on_each_pair's_order": {"agree": 1, "disagree": 0}}, "all methods": {"on_each_member's_sign": {"agree": 2, "disagree": 0}, "on_each_pair's_order": {"agree": 1, "disagree": 0}}, "HSE06-D3(BJ) against r²SCAN+rVV10": {"on_each_member's_sign": {"agree": 2, "disagree": 0}, "on_each_pair's_order": {"agree": 1, "disagree": 0}, "mean_difference": 0.345, "mean_absolute_difference_as_percent_of_the_mean_size": 10.2, "mean_absolute_difference_in_changes_between_members_as_percent_of_their_mean_size": 20.0}, "rev-vdW-DF2 against r²SCAN+rVV10": {"on_each_member's_sign": {"agree": 2, "disagree": 0}, "on_each_pair's_order": {"agree": 1, "disagree": 0}, "mean_difference": -0.51, "mean_absolute_difference_as_percent_of_the_mean_size": 15.1, "mean_absolute_difference_in_changes_between_members_as_percent_of_their_mean_size": 11.4}, "ωB97M-V against r²SCAN+rVV10": {"on_each_member's_sign": {"agree": 2, "disagree": 0}, "on_each_pair's_order": {"agree": 1, "disagree": 0}, "mean_difference": -0.135, "mean_absolute_difference_as_percent_of_the_mean_size": 4.0, "mean_absolute_difference_in_changes_between_members_as_percent_of_their_mean_size": 42.9}, "RPBE against r²SCAN+rVV10": {"on_each_member's_sign": {"agree": 2, "disagree": 0}, "on_each_pair's_order": {"agree": 1, "disagree": 0}, "mean_difference": -1.08, "mean_absolute_difference_as_percent_of_the_mean_size": 32.1, "mean_absolute_difference_in_changes_between_members_as_percent_of_their_mean_size": 31.4}}}, {"quantity": "the reaction energy, in eV", "methods_and_checks": ["Plane-wave PAW DFT on slabs in the DFT code, with no zero-point terms. A learned potential proposed the structures, r²SCAN+rVV10 converged them, and any other method is a single point on those. This sort of step hasn't been checked against measurements. Where 17 of our saddles' energies from the gas were set against experiments, mostly for small molecules on silicon and metals, r²SCAN+rVV10 was off by 0.38 eV on average (70% of their mean size), and too low in 16. On the same structures the error was 0.30 eV (55%) in rev-vdW-DF2, 0.28 eV (51%) in RPBE. RPBE has no dispersion term, so can put a state that dispersion binds, as it does a large adsorbed molecule, far too high. The methods' agreement is therefore also counted without it."], "members": [{"member": "2 As (top layer) → As₂(g) + a dimer vacancy, at the two atoms of one dimer (bare As and bare As)", "note": "Its own record lists a doubt.", "r²SCAN+rVV10": 3.56, "HSE06-D3(BJ)": 3.94, "rev-vdW-DF2": 3.03, "RPBE": 2.42, "ωB97M-V": 3.5}, {"member": "2 P (top layer) → P₂(g) + a dimer vacancy, at the two atoms of one dimer (bare P and bare P)", "note": "Its own record lists a doubt.", "r²SCAN+rVV10": 3.21, "HSE06-D3(BJ)": 3.52, "rev-vdW-DF2": 2.72, "RPBE": 2.18, "ωB97M-V": 3.0}, {"member": "2 Sb (top layer) → Sb₂(g) + a dimer vacancy, at the two atoms of one dimer (bare Sb and bare Sb)", "r²SCAN+rVV10": 3.87, "HSE06-D3(BJ)": 4.37, "rev-vdW-DF2": 3.33, "RPBE": 2.63, "ωB97M-V": 4.02}], "agreement": {"margin": 0.03, "all methods but RPBE": {"on_each_member's_sign": {"agree": 3, "disagree": 0}, "on_each_pair's_order": {"agree": 3, "disagree": 0}}, "all methods": {"on_each_member's_sign": {"agree": 3, "disagree": 0}, "on_each_pair's_order": {"agree": 3, "disagree": 0}}, "HSE06-D3(BJ) against r²SCAN+rVV10": {"on_each_member's_sign": {"agree": 3, "disagree": 0}, "on_each_pair's_order": {"agree": 3, "disagree": 0}, "mean_difference": 0.397, "mean_absolute_difference_as_percent_of_the_mean_size": 11.2, "mean_absolute_difference_in_changes_between_members_as_percent_of_their_mean_size": 28.8}, "rev-vdW-DF2 against r²SCAN+rVV10": {"on_each_member's_sign": {"agree": 3, "disagree": 0}, "on_each_pair's_order": {"agree": 3, "disagree": 0}, "mean_difference": -0.52, "mean_absolute_difference_as_percent_of_the_mean_size": 14.7, "mean_absolute_difference_in_changes_between_members_as_percent_of_their_mean_size": 7.6}, "ωB97M-V against r²SCAN+rVV10": {"on_each_member's_sign": {"agree": 3, "disagree": 0}, "on_each_pair's_order": {"agree": 3, "disagree": 0}, "mean_difference": -0.04, "mean_absolute_difference_as_percent_of_the_mean_size": 3.9, "mean_absolute_difference_in_changes_between_members_as_percent_of_their_mean_size": 54.5}, "RPBE against r²SCAN+rVV10": {"on_each_member's_sign": {"agree": 3, "disagree": 0}, "on_each_pair's_order": {"agree": 3, "disagree": 0}, "mean_difference": -1.14, "mean_absolute_difference_as_percent_of_the_mean_size": 32.0, "mean_absolute_difference_in_changes_between_members_as_percent_of_their_mean_size": 31.8}}}]}